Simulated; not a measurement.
{"formula": "Bi2Ir2O7", "space_group": "Fd-3m", "property": "core-level binding energy in X-ray photoemission", "of": {"line": "Bi 4f7/2"}, "method": {"name": "HSE06 without the valence electrons' spin–orbit coupling, with a core electron lifted to the Fermi level on one atom in a supercell of 88 atoms, and the valence electrons relaxed (ΔSCF)", "program": "dft", "known_error": "In our tests without moments, this calculation in HSE06 put 15 measured lines of elements past Ti too low by 0.4 to 2.8 eV, so only differences between one element's crystals should be set against measurements."}, "notes": ["The energies are the calculation's own, with no measured line to set their scale. In the supercell, the DFT code's search for a lower state of the electrons was off. Satellites, vibrations and surfaces are left out."], "values": {"binding_energy_from_the_fermi_level_eV": 156.45, "counted_from": "the Fermi level"}, "structure": {"origin_choice": 2, "cell": {"a": 10.333}, "sites": [["Bi", "16c", 0, 0, 0], ["Ir", "16d", 0.5, 0.5, 0.5], ["O", "8a", 0.125, 0.125, 0.125], ["O", "48f", 0.4191, 0.125, 0.125]], "relaxed_in": "r²SCAN", "starting_structure": "a calculated one from the Materials Project"}, "ground_state": {"method": "r²SCAN", "program": "dft", "energy_above_hull_meV_per_atom": 0, "magnetic_order": "none"}, "notes_on_the_results": {"notes": ["The same calculation in plain r²SCAN gives 157.97 eV. Part of that difference is the core's own, and alike in all of the element's crystals."]}, "run_times": {"this_property": ["HSE06 single point (22 atoms, 108 k-points): 1.7 min on 16 vCPUs (AMD EPYC).", "HSE06 ΔSCF core-level binding energy from a ground state and a spin-polarised core-hole run (88 atoms, 3×3×3 k-mesh): 81 min on 32 vCPUs (Intel Xeon).", "r²SCAN single point (22 atoms, 108 k-points): 11 s on 4 vCPUs (AMD EPYC).", "r²SCAN ΔSCF core-level binding energy from a ground state and a spin-polarised core-hole run (88 atoms, 3×3×3 k-mesh): 2.0 min on 16 vCPUs (AMD EPYC).", "Together these used 44 vCPU-hours."]}}